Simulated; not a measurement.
{"formula": "Ba3LaIrO6", "space_group": "R-3c", "property": "refractive index and optical absorption", "method": {"name": "r²SCAN by independent particles, moved to HSE06's gap, without excitons, local fields, phonons or spin–orbit coupling", "program": "dft", "known_error": "In our tests on 54 crystals with direct gaps over 1.2 eV, it missed the refractive index measured below the gap by 3% on average, while Abbe numbers were about a quarter too high, and absorption near the edge was often only half the measured."}, "notes": ["If p, d or f levels of Ir form a band edge, spin–orbit coupling mixes them, which can brighten a weak or forbidden transition, though not one that parity forbids. r²SCAN misplaces the f levels of La, so the transitions from or to them are unreliable.", "If this gap lies between the filled and the empty d levels of Ir, excitations within that shell can absorb light far below it.", "The onsets share the error of HSE06's gap. We have no test on such crystals, and in our tests on nine compounds of Pd, Pt or Ir without moments, none an oxide, fluoride or chloride, HSE06 missed the measured gap by 0.3 eV on average, either way.", "Coordinates of k are in the reciprocal axes of the conventional cell.", "The remaining notes are on the crystal's structure and ground state.", "In our tests on compounds of Rh, Ir, Pd, Pt or Au with oxygen or a halogen, the gap in r²SCAN was typically 30 to 50% narrower than HSE06's, which may itself be too wide.", "With spin–orbit coupling a gap in r²SCAN is usually too narrow, so it needn't be nearer the real one than the gap without."], "caution": "Some of these results are doubtful; see the notes after them.", "structure": {"cell": {"a": 10.361, "c": 11.956}, "sites": [["Ba", "18e", 0.3687, 0, 0.25], ["La", "6a", 0, 0, 0.25], ["Ir", "6b", 0, 0, 0], ["O", "36f", 0.0203, 0.174, 0.3932]], "relaxed_in": "r²SCAN", "starting_structure": "a guess, made by putting other elements into another crystal's structure, and relaxing or resizing it with learned potentials"}, "values": {"refractive_index_at_long_wavelengths": 2.14, "electronic_permittivity": 4.58, "refractive_index_at_589_nm": 2.21, "refractive_index_at_589_nm_by_polarisation": {"across c": 2.17, "along c": 2.3}, "birefringence_at_long_wavelengths": 0.109, "birefringence_at_589_nm": 0.127, "abbe_number": 19, "onset_of_direct_absorption_at_1_per_μm_eV": 3.14, "onset_above_band_gap_eV": 0.22, "onset_of_direct_absorption_at_10_per_μm_eV": 3.77, "direct_absorption_at_589_nm_per_μm": 0, "efficiency_of_an_ideal_solar_cell_0.5_μm_thick_by_direct_absorption_percent": 2.9}, "ground_state": {"method": "r²SCAN", "program": "dft", "energy_above_hull_meV_per_atom": 0, "magnetic_order": "none"}, "notes_on_the_results": {"notes": ["Every transition is moved up by 1.05 eV, which makes the least direct gap 3.14 eV, as in HSE06. The band gap in HSE06 is 2.92 eV, and without phonons nothing is absorbed between the two.", "The transition across r²SCAN's least direct gap, at a point near k = (0.21, 0.21, 0), is weak: its Kane energy 2|p|²/m is 0.10 eV, as a mean over polarisations (0.15 across c and 0.00 along c). The first transition at that point whose mean Kane energy is 1 eV or more lies 3.06 eV higher.", "The polarisations' onsets lie close together: their spread, from where one reaches 1 per μm to where all do, is 0.06 eV.", "Up to 10 eV, the mean ε₂, smoothed, has peaks of 1.2 at 3.7 eV, 0.67 at 5.0 eV, 6.7 at 6.3 eV and 7.7 at 7.5 eV.", "Sunlight (AM1.5G) offers 2.3 mA/cm² above the band gap of 2.92 eV, of which a film 500 nm thick on a mirror, with no reflection at its front, absorbs 1.2. With only the radiative loss of a perfect absorber with that gap, a film's efficiency would be 2.9%.", "Spin–orbit coupling, which is left out, narrows the least direct gap by 0.27 eV, and may move the onsets by as much."]}, "run_times": {"this_property": ["HSE06 single point with band energies (22 atoms, 32 k-points, bands at 2 k-points): 2.4 min on 16 vCPUs (AMD EPYC).", "r²SCAN single point with independent-particle optics, 2 runs (22 atoms, 54 k-points): 21 s (1 k-point for the optics, 98 empty bands) and 18 min (139 empty bands) on 4 vCPUs (AMD EPYC).", "Together these used 1.8 vCPU-hours."]}}